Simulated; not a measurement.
{"formula": "Tl3GaCr2Te6", "space_group": "C2/m", "property": "magnetic ground state among collinear orders", "method": {"name": "r²SCAN+rVV10", "program": "dft", "known_error": "On metals of V to Ni other than oxides and halides in our tests, it told rightly whether a magnet has a net moment or is an antiferromagnet in 82 of 96, made strong magnets' net moments 14% too large on average, and gave moments to 13 of 22 that have no magnetic order. Its competing phases and elements may have used any of our builds. Put on one zero, their energies agreed within 0.13 meV per atom in nine of ten, but about one magnetic run in fifty ended in another state."}, "notes": ["The moments are spins alone, and a site's is that within a sphere whose radius is about 0.4 of its atom's shortest bond.", "A label such as Te1 counts that element's sites, in the structure's order.", "The values with spin–orbit coupling rest on a further run, with no atom moved and the spins started along c. All the others leave it out.", "Moments that are too large can reverse the polarisation's sign, as they do in iron.", "In our tests, without rVV10, r²SCAN made most magnetic metals' net moments too large, a few by over half. A weak moment can be several times too large, and even a large one may not be real."], "caution": "Some of these results are doubtful; see the notes after them.", "values": {"magnetic_order": "ferromagnetic", "kind_of_order_is_decided_in_this_method": false, "net_moment_μB_per_formula_unit": 5.98, "magnetisation_T": 0.21, "site_moments_μB": {"Ga": 0.04, "Cr": 3.2, "Te1": -0.1, "Te2": -0.1}, "spin_polarisation_at_fermi_level_percent": -1, "with_spin_orbit": {"sizes_of_spin_moments_μB": {"Cr": 3.22}, "net_spin_moment_μB_per_formula_unit": 6.01}, "without_it_on_the_same_k_points": {"sizes_of_spin_moments_μB": {"Cr": 3.2}, "net_spin_moment_μB_per_formula_unit": 5.97}, "list_of_orders": [{"order": "parallel spins", "energy_meV_per_magnetic_atom": 0}, {"order": "spins opposed in none of the Cr–Cr pairs at 4.11 Å and all at 8.12 Å", "energy_meV_per_magnetic_atom": 1.7}, {"order": "spins opposed in 1/3 of the Cr–Cr pairs at 4.11 Å and none at 8.12 Å", "energy_meV_per_magnetic_atom": 16.8}, {"order": "spins opposed in 1/3 of the Cr–Cr pairs at 4.11 Å and half at 8.12 Å", "energy_meV_per_magnetic_atom": 22}, {"order": "spins opposed in all of the Cr–Cr pairs at 4.11 Å and none at 8.12 Å", "energy_meV_per_magnetic_atom": 70}]}, "structure": {"cell": {"a": 7.114, "b": 12.329, "c": 8.104, "beta": 107.03}, "sites": [["Tl", "2a", 0, 0, 0], ["Tl", "4g", 0, 0.3357, 0], ["Ga", "2d", 0, 0.5, 0.5], ["Cr", "4h", 0, 0.1669, 0.5], ["Te", "4i", 0.2226, 0, 0.6887], ["Te", "8j", 0.2343, 0.3299, 0.692]], "relaxed_in": "r²SCAN+rVV10", "starting_structure": "a calculated one from the Alexandria database"}, "ground_state": {"method": "r²SCAN+rVV10", "program": "dft", "energy_above_hull_meV_per_atom": 59}, "notes_on_the_results": {"notes": ["By their coarse meshes of k-points, the list's energies can be several meV off.", "The polarisation is averaged over about 0.1 eV, and is negative since it favours the minority spin.", "The magnetic order is undecided, since the lowest states are too close to rank with confidence. One of them has opposed spins and no net moment, and the values are for another.", "No state is clearly lower than this one, of those found from 11 collinear starts. The list's distances and energies, per Cr, are from rougher runs with fewer k-points, on the structure relaxed from parallel spins. With the two compared states relaxed and with the full k-points, the best other state lies 0.3 meV per Cr lower. That is so slight that parallel spins are shown by convention. The list leaves out further states, from +23 up."]}}